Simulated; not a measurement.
{"material": "amorphous C₄₇Si₂₈N₂₅ at 2.801 g/cm³", "family": "covalent amorphous films", "design": {"base": "C", "second": "Si", "second_percent": 28, "third": "N", "third_percent": 25, "fourth": null, "fourth_percent": 0, "packing": 92}, "nominal_atomic_percent": {"C": 47.0, "N": 25.0, "Si": 28.0}, "method": "One cell of this glass, which learned potentials quenched from the melt and DFT then relaxed. One cell's values scatter about the glass's. Springs hindered gas molecules from forming while it was hot, and where there is Si they also hinder any O from bonding to C or H. The density is an input. So fast a quench leaves far more dangling bonds than a real film has, and the composition may really crystallise or unmix. VASP then calculated the cells in r²SCAN+rVV10 at one k-point, without spin. A cell counts as relaxed if no force is over 0.15 eV/Å. A learned potential proposes how the ions follow a strain or a field, and directions in which it slides are pinned. That can leave one cell's modulus a fifth too high. The moduli are Voigt's averages, an upper bound. Neighbours are counted within 0.4 Å of the sum of their covalent radii but not across four-membered rings, and their means are over the atoms other than hydrogen. The mean bond length averages each kind of bond's median, and leaves out bonds to hydrogen. The formation energy is from the elements' crystals and molecules, whose runs had their own cutoff and k-meshes, with no correction. The electrons' responses are plain r²SCAN's. The spectrum is of independent electrons on a finer mesh, with the empty bands raised by HSE06's shift. The index is at 633 nm, from ε∞ in a finite field, with that spectrum's dispersion. A defect's absorption can pull a cell's index below √ε∞.", "check_against_measurements": {"summary": "Against measurements on deposited films, at their measured densities, this method's mean error, and its root-mean-square error in a change, were: Young's modulus 15% high and 31% (9 cases, and 4 with no value); index 31% high and 76% (10 cases, and 7 with no value); dielectric constant κ 4% low and 23% (13 cases, and 1 with no value). Over amorphous materials of all sorts, they were 1% high and 2% for 50 bond lengths, and 1% high and 13% for 53 coordination numbers. The index did no better than predicting no change. No formation energy or thermal conductivity was compared.", "properties": {"Young's modulus": {"bar": "missed, with an error in a change of 31%, against a bar of 22% and 143% for predicting no change", "least_change_taken_as_resolved": "37%"}, "dielectric constant κ": {"bar": "missed, with an error in a change of 23%, against a bar of 15% and 40% for predicting no change", "least_change_taken_as_resolved": "27%"}, "mean bond length": {"bar": "missed, with an error in a change of 2.7% among films, against a bar of 2% and 22% for predicting no change", "least_change_taken_as_resolved": "4%"}, "mean coordination number": {"bar": "missed, with an error in a change of 13% (15% among films), against a bar of 10% and 69% for predicting no change", "least_change_taken_as_resolved": "17%"}}, "failed": {"refractive index": "an error in a change of 76%, against a bar of 3.5% and 18% for predicting no change"}}, "caution": "Some of these results are doubtful; see the notes after them.", "atoms_in_the_cell": {"C": 45, "N": 24, "Si": 27}, "density_g_per_cm3": 2.801, "youngs_modulus_gpa": 270.185, "mean_coordination": 3.354, "mean_bond_length_angstrom": 1.669, "formation_energy_ev_per_atom": -0.142, "pressure_gpa": 0.924, "bulk_modulus_gpa": 193.261, "shear_modulus_gpa": 106.624, "hse06_gap_between_levels_at_gamma_ev": 0.979, "failures": ["It gave no response to a field. Its ε∞ was very uneven or far too large, as a level in the gap can make it, and is left out."], "structure_from_the_learned_potential": {"cubic_cell_side_angstrom": 9.896, "positions_angstrom": {"C": [[7.508, 4.801, 3.555], [0.52, 0.648, 6.263], [6.637, 0.377, 6.861], [5.081, 0.026, 0.405], [7.741, 3.701, 0.246], [7.782, 9.438, 8.59], [8.04, 9.799, 6.89], [3.352, 3.369, 2.935], [2.91, 0.447, 9.424], [7.505, 2.244, 0.559], [8.922, 3.859, 7.879], [0.92, 2.053, 8.943], [5.244, 3.875, 0.368], [0.112, 5.04, 3.32], [8.608, 1.491, 0.081], [1.418, 0.733, 9.279], [6.413, 2.083, 1.466], [8.825, 4.968, 4.121], [2.132, 4.426, 9.395], [3.82, 0.453, 8.371], [7.679, 3.637, 7.348], [9.627, 2.407, 9.548], [6.465, 3.934, 9.443], [3.298, 1.207, 1.846], [2.996, 5.186, 0.302], [8.836, 0.215, 9.402], [1.271, 4.285, 4.032], [2.013, 0.915, 2.385], [3.978, 2.436, 2.098], [0.09, 3.544, 7.034], [6.476, 3.785, 8.077], [1.183, 2.696, 7.536], [9.815, 5.219, 1.843], [8.996, 0.882, 6.451], [1.968, 3.2, 3.227], [5.229, 2.818, 1.343], [1.286, 1.988, 2.934], [3.74, 0.369, 0.756], [4.387, 4.967, 0.244], [5.157, 0.153, 8.905], [6.368, 0.089, 8.189], [4.098, 4.44, 3.671], [1.512, 1.521, 6.654], [0.315, 9.713, 9.188], [9.021, 3.771, 9.333]], "N": [[6.092, 0.092, 3.949], [5.227, 7.899, 5.471], [6.596, 6.984, 0.085], [8.48, 0.596, 2.955], [0.626, 8.726, 4.007], [5.567, 5.15, 5.872], [6.206, 9.497, 1.216], [6.101, 2.703, 5.324], [3.817, 2.985, 7.018], [8.455, 7.963, 2.016], [2.577, 8.217, 6.123], [3.605, 5.879, 3.529], [1.323, 7.742, 1.512], [5.911, 7.356, 2.879], [7.272, 7.023, 7.216], [3.347, 8.526, 3.44], [4.565, 6.885, 7.945], [0.038, 7.811, 6.784], [2.034, 7.368, 8.734], [4.041, 0.601, 5.455], [7.966, 8.086, 4.659], [4.044, 7.477, 0.949], [2.586, 5.422, 6.565], [9.255, 7.037, 9.411]], "Si": [[1.814, 8.951, 2.748], [0.995, 8.796, 5.73], [3.312, 1.298, 6.825], [8.3, 8.062, 6.321], [5.697, 0.985, 5.346], [8.229, 4.118, 2.037], [8.033, 2.434, 5.993], [6.325, 8.277, 4.247], [2.488, 6.995, 0.475], [2.521, 3.964, 7.635], [6.782, 7.902, 1.514], [0.476, 7.988, 8.494], [2.923, 6.978, 7.334], [9.639, 7.024, 1.236], [3.796, 8.816, 5.097], [6.767, 0.646, 2.478], [9.299, 2.114, 3.121], [4.971, 6.616, 9.633], [5.909, 4.37, 4.339], [8.915, 8.863, 3.442], [0.579, 4.388, 0.325], [2.751, 5.15, 4.835], [4.212, 7.246, 2.669], [7.696, 7.515, 8.814], [9.748, 3.783, 5.206], [5.333, 3.652, 6.701], [5.677, 6.687, 6.636]]}}, "structure_relaxed_by_dft": {"cubic_cell_side_angstrom": 9.896, "positions_angstrom": {"C": [[7.487, 4.871, 3.534], [0.525, 0.694, 6.162], [6.668, 0.311, 6.916], [5.036, 9.894, 0.4], [7.733, 3.697, 0.268], [7.73, 9.267, 8.908], [8.06, 9.892, 6.602], [3.346, 3.361, 2.933], [2.888, 0.419, 9.401], [7.504, 2.241, 0.539], [8.91, 3.844, 7.859], [0.875, 2.022, 8.88], [5.198, 3.845, 0.341], [0.113, 5.06, 3.295], [8.569, 1.495, 0.014], [1.365, 0.682, 9.248], [6.379, 2.068, 1.447], [8.826, 5.019, 4.104], [2.035, 4.609, 9.287], [3.821, 0.375, 8.348], [7.659, 3.673, 7.339], [9.592, 2.391, 9.452], [6.442, 3.949, 9.45], [3.268, 1.203, 1.827], [2.891, 5.109, 0.336], [8.783, 0.148, 9.438], [1.294, 4.322, 4.038], [1.996, 0.931, 2.41], [3.962, 2.422, 2.089], [0.082, 3.574, 7.014], [6.458, 3.834, 8.092], [1.19, 2.711, 7.522], [9.787, 5.297, 1.805], [8.948, 0.973, 6.26], [1.967, 3.213, 3.231], [5.203, 2.779, 1.335], [1.268, 2.015, 2.947], [3.682, 0.323, 0.749], [4.309, 4.875, 0.17], [5.151, 0.063, 8.899], [6.42, 9.845, 8.239], [4.122, 4.411, 3.674], [1.492, 1.51, 6.656], [0.295, 9.642, 9.32], [9.02, 3.768, 9.329]], "N": [[6.127, 0.066, 3.988], [5.259, 7.886, 5.491], [6.628, 6.864, 0.13], [8.472, 0.63, 2.964], [0.647, 8.722, 4.014], [5.575, 5.148, 5.861], [6.136, 9.473, 1.25], [6.166, 2.657, 5.35], [3.809, 2.982, 6.978], [8.448, 8.047, 2.018], [2.601, 8.227, 6.13], [3.65, 5.869, 3.523], [1.362, 7.76, 1.566], [5.944, 7.355, 2.894], [7.32, 7.004, 7.239], [3.379, 8.512, 3.449], [4.599, 6.852, 7.944], [0.082, 7.84, 6.835], [2.093, 7.389, 8.766], [4.051, 0.604, 5.451], [8.008, 8.053, 4.683], [4.09, 7.37, 0.956], [2.608, 5.452, 6.545], [9.392, 6.808, 9.461]], "Si": [[1.854, 8.987, 2.77], [1.023, 8.818, 5.732], [3.32, 1.267, 6.849], [8.34, 8.088, 6.367], [5.718, 0.942, 5.403], [8.254, 4.16, 2.056], [7.99, 2.56, 5.964], [6.366, 8.251, 4.269], [2.498, 6.991, 0.53], [2.518, 3.986, 7.587], [6.775, 7.897, 1.509], [0.528, 7.974, 8.538], [2.956, 6.993, 7.341], [9.664, 7.079, 1.384], [3.834, 8.813, 5.102], [6.746, 0.635, 2.495], [9.283, 2.173, 3.161], [4.998, 6.527, 9.615], [5.928, 4.415, 4.308], [8.926, 8.911, 3.478], [0.328, 4.978, 0.031], [2.778, 5.17, 4.817], [4.251, 7.231, 2.683], [7.748, 7.387, 8.863], [9.765, 3.875, 5.195], [5.337, 3.651, 6.697], [5.717, 6.672, 6.64]]}}, "notes_on_the_results": {"known_limit": "A later test found that the cells of amorphous C₄₇Si₂₈N₂₅ at 2.801 g/cm³ (a packing of 92) have partly unmixed. On average, C is 66% of the atoms in a cell's richer half and 25% in the other, where a random mix would give about 55% and 39%. The means over the cells may therefore depend on their size, and needn't be a uniform film's. "}, "run_times": ["melt and quenches on learned NEPs in LAMMPS, and an anneal on PET-MAD-S 1.6, 6 runs (96 to 103 atoms): 5,993 to 13,216 s each on 4 vCPUs (AMD EPYC).", "r²SCAN+rVV10 relaxation in VASP, 6 runs (96 to 103 atoms): 404 to 2,010 s each on 16 vCPUs (AMD EPYC).", "r²SCAN response to a field in VASP, 3 runs (96 to 103 atoms): 1,073 to 1,682 s each on 16 vCPUs (AMD EPYC, Intel Xeon).", "r²SCAN+rVV10 force constants in VASP, 3 runs (96 to 103 atoms): 398 to 561 s each on 16 vCPUs (AMD EPYC, Intel Xeon).", "r²SCAN+rVV10 elastic constants in VASP, 6 runs (96 to 103 atoms): 593 to 1,331 s each on 16 vCPUs (AMD EPYC, Intel Xeon).", "HSE06 levels in VASP, 4 runs (96 to 103 atoms): 76 to 131 s each on 16 vCPUs (AMD EPYC).", "r²SCAN optical spectrum in VASP, 4 runs (96 to 103 atoms): 266 to 668 s each on 16 vCPUs (AMD EPYC, Intel Xeon).", "r²SCAN response to a field in VASP, with no result: 65 s on 16 vCPUs (AMD EPYC)."]}